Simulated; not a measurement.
{"defect": "a vacancy of O", "place": "4.0 Å into the amorphous ZrO₂ from interface 2, amorphous ZrO₂ over amorphous SiO₂", "stack": "amorphous ZrO₂ on amorphous SiO₂", "series": ["the O vacancy in a stack of amorphous ZrO₂ on amorphous SiO₂, by its depth at interface 2, amorphous ZrO₂ over amorphous SiO₂"], "model": "The clean cell has 225 atoms and is 11.0 × 11.0 Å in the plane. It repeats 12 Å of amorphous ZrO₂ and 12 Å of amorphous SiO₂, with no vacuum. The periodic stack has 12 Å of amorphous ZrO₂ and 12 Å of amorphous SiO₂, with two abrupt interfaces and no hydrogen. Both glasses were melted and quenched together, with walls to keep their cations from mixing, on the learned potential NEP89, and then annealed on the learned potential PET-MAD, while a restraint kept the layers from polarising along the normal. This one was chosen from 12 that r²SCAN relaxed, by their energies, gaps, built-in fields and odd coordinations. It was made with Hf, of which Zr then replaced all. r²SCAN aged it by keeping whichever of 483 local disturbances lowered it, and relaxed its atoms and its period at a fixed area. It is one model of many possible local structures.", "method": "Plane-wave PAW DFT in our DFT code, with waves that fade out about a cutoff of 510 eV and end at 561, the one k-point (¼, ¼, ¼) and 0.01 eV of Gaussian smearing. The meta-GGA r²SCAN and the screened hybrid HSE06 each relaxed all the atoms, at a fixed lattice. The learned potential PET-MAD, which knows no charge, relaxed 36 starts near this site and proposed 9 forms. Rough neutral single points, and then the relaxed states' orbitals, suggested which charges could be stable with the Fermi level between about -0.2 and 5.3 eV on HSE06's scale below. No charge past ±4 was tried, nor past ±2 in a cell that differs from the clean one only by an O atom or an added H. r²SCAN relaxed the likeliest forms, and some that were built by rule, with the charge +2, +1 or 0. In each charge that it held, it also relaxed any new form among the lowest two that another learned potential found from those forms and 32 or more distortions. That search had two rounds, whose starts and forms are counted together, repeats included. The second had more and other distortions, and handed up to twice as many forms to r²SCAN. HSE06 relaxed the lowest of them and further starts, with the charge +2, +1, 0, −1 or −2. Each charge's lowest state was then solved again, in every functional, with a free spin and a search for lower electronic states. A charge counts only if it stays at the defect. Its periodic images are removed by this study's own solution of Komsa and Pasquarello's model, with a Gaussian charge and a fitted dipole between layers of calculated permittivity, lined up at the far atoms. As a check, HSE06 relaxed each state again in a cell of twice the area, without that search. A layer's band edges are calculated apart, in the same functional on a k-mesh, and lined up by the potential at its inner atoms. They are the bulk material's, and lack a thin layer's confinement, though a monolayer's are those of the lone sheet. A crystal's have r²SCAN's shift from spin–orbit coupling, which nothing else has, and a glass's lie in the tails of its bands. No energy has vibrations or temperature.", "known_errors": "Against 10 measured levels of dangling bonds at Si and SiC under SiO₂, HSE06 was 0.58 eV off on average (28% of the gap). That failed our check, as it did no better between like cases than predicting no change. On Si its +1/0 levels were on average 0.31 eV too low (28%), and its 0/−1 levels 0.13 eV too high (12%). On SiC those of a C adatom over a second-layer C, which may not be the measured centre, were 2.01 eV too high (62%). Against 46 measured levels of main-group defects in bulk crystals, placed in the middle of such stacks' channels, HSE06 gave a value for 43, and was 0.13 eV off on average (7% of the gap). That missed our marks, but beat predicting no change between like cases. Against 24 measured levels of transition metals placed likewise, HSE06 was 0.18 eV off on average (13% of the gap). That passed our check. Against 9 measured levels in insulators, which are less surely assigned, HSE06 gave a value for 7, and was 0.54 eV off on average (8% of the insulator's calculated gap), mostly too low. That missed our marks, but beat predicting no change between like cases. Against 36 measured valence offsets at insulators, HSE06 was 0.73 eV off on average (36% of their size), mostly too low. That missed our marks, but beat predicting no change between like cases. HSE06's isotropic hyperfine couplings were a median of 22% from 9 measured ones. That missed our marks, but beat predicting no change between like cases. A 4×4 k-mesh moved r²SCAN's formation energies of seven defects by up to 0.03 eV (about 1%) in a stack on Si that is 12 Å wide, and a Si vacancy's by 0.18 eV (about 5%) in one of 11 Å. The search for forms had one round unless the method says two, and it can miss a lower one, above all in a glass. After one round, a harder search put some charge over 0.1 eV lower in r²SCAN in 18 of 70 random defects, by 0.55 eV on average (19% of those formation energies) and up to 1.3. After two, a third round did so in 8 of 50 others, by 0.47 eV on average (23% of those formation energies) and up to 1.0. A state with fewer than two unpaired electrons had our DFT code's light search for lower electronic states, and its standard one lowered none of 180 such states. In 139 defects, VASP's r²SCAN levels on the same structures differed by 0.02 eV on average (0.8% of the first layer's HSE06 gap).", "notes": ["In r²SCAN charge +2 lies 3.12 eV lower, by its relaxation alone, once the defect has moved to a site nearby, which isn't counted here.", "No vacancy was annealed. An ionic glass can close up around an ionised one, so charge +2 may reach lower forms, which would raise its levels. In two bulk cells of amorphous IGZO, anneals gained 0.5 to 0.9 eV, though much of that may have been the glass's own ageing.", "A level within about 1 eV of an edge of amorphous ZrO₂ may be that of a carrier which the glass traps by itself, beside the defect."], "conventions": "Edges, levels and orbitals count from each functional's own valence edge of amorphous ZrO₂, where that layer comes nearest to the defect. A formation energy has the Fermi level there, and exchanges atoms with O₂ molecules. Atoms keep their numbers in the clean stack. The near atoms' places count from the defect's centre, with z across the layers. Each is at its periodic image nearest that, so a bond may cross the cell's edge. An IAO charge is an atom's charge in our DFT code's intrinsic atomic orbitals. A distortion includes any shift of whole layers against each other, which so small a cell can exaggerate.", "the_site_in_the_clean_stack_in_HSE06": {"atoms": [{"atom": "O103", "bonds_angstrom": ["Zr 1.997", "Zr 2.036", "Zr 2.186"], "bond_angles_degrees": [96.0, 107.4, 154.1], "iao_charge": -0.75}], "distances_between_its_neighbours_angstrom": [3.14, 3.37, 3.93]}, "band_edges_eV": {"HSE06": {"amorphous ZrO₂": {"valence": 0.0, "conduction": 5.06}, "amorphous SiO₂": {"valence": -0.53, "conduction": 6.94}}, "HISS": {"amorphous ZrO₂": {"valence": 0.0, "conduction": 5.85}, "amorphous SiO₂": {"valence": -0.65, "conduction": 7.89}}, "TASK": {"amorphous ZrO₂": {"valence": 0.0, "conduction": 4.67}, "amorphous SiO₂": {"valence": -0.53, "conduction": 7.97}}, "r²SCAN": {"amorphous ZrO₂": {"valence": 0.0, "conduction": 3.99}, "amorphous SiO₂": {"valence": -0.43, "conduction": 5.94}}}, "lowest held charges as the Fermi level rises through the gap of amorphous ZrO₂": {"HSE06": ["+2", "+1", "0", "−1"], "HISS": ["+2", "+1", "0", "−1"], "TASK": ["+2", "+1", "0", "−1"], "r²SCAN": ["+2", "+1", "0"]}, "charge_transition_levels": [{"charges": "+2/+1", "eV": {"HSE06": 2.99, "HISS": 3.51, "TASK": 2.51, "r²SCAN": 2.15}, "against amorphous ZrO₂": {"in the gap": ["HSE06", "HISS", "TASK", "r²SCAN"]}, "in_HSE06": {"both_charges_can_be_the_lowest": true, "note": "The two charges differ in their bonds, so the distortion and any relaxation energy include that rebonding, which may have a barrier.", "from the edges of amorphous ZrO₂, eV": {"over_valence": 2.99, "under_conduction": 2.07}, "from the edges of amorphous SiO₂, eV": {"over_valence": 3.52, "under_conduction": 3.96}, "at the fixed atoms of charge +2": {"vertical_level_eV": 4.18, "relaxation_energy_eV": 1.19}, "at the fixed atoms of charge +1": {"vertical_level_eV": 1.76, "relaxation_energy_eV": 1.23}, "eV in a cell of twice the area": 2.97}}, {"charges": "+1/0", "eV": {"HSE06": 3.52, "HISS": 4.11, "TASK": 3.09, "r²SCAN": 2.78}, "against amorphous ZrO₂": {"in the gap": ["HSE06", "HISS", "TASK", "r²SCAN"]}, "in_HSE06": {"both_charges_can_be_the_lowest": true, "mass_weighted_distortion_angstrom_root_u": 3.9, "note": "The two charges differ in their bonds, so the distortion and any relaxation energy include that rebonding, which may have a barrier.", "from the edges of amorphous ZrO₂, eV": {"over_valence": 3.52, "under_conduction": 1.55}, "from the edges of amorphous SiO₂, eV": {"over_valence": 4.05, "under_conduction": 3.43}, "at the fixed atoms of charge +1": {"vertical_level_eV": 4.39, "relaxation_energy_eV": 0.87}, "at the fixed atoms of charge 0": {"vertical_level_eV": 2.6, "relaxation_energy_eV": 0.92}, "eV in a cell of twice the area": 3.52}}, {"charges": "0/−1", "eV": {"HSE06": 4.77, "HISS": 5.44, "TASK": 4.32}, "against amorphous ZrO₂": {"in the gap": ["HSE06", "HISS", "TASK"]}, "in_HSE06": {"both_charges_can_be_the_lowest": true, "mass_weighted_distortion_angstrom_root_u": 2.9, "from the edges of amorphous ZrO₂, eV": {"over_valence": 4.77, "under_conduction": 0.29}, "from the edges of amorphous SiO₂, eV": {"over_valence": 5.3, "under_conduction": 2.17}, "at the fixed atoms of charge −1": {"vertical_level_eV": 3.84, "relaxation_energy_eV": 0.93}, "eV in a cell of twice the area": 4.8}}], "U = E(q+1) + E(q−1) − 2E(q), in eV, by q": {"+1": {"HSE06": 0.53, "HISS": 0.6, "TASK": 0.57, "r²SCAN": 0.63}, "0": {"HSE06": 1.25, "HISS": 1.33, "TASK": 1.23}}, "charge_states": [{"charge": "+2", "formation_energy_eV": {"HSE06": -0.5, "HISS": -1.23, "r²SCAN": 1.25}, "in_HSE06": {"net_spin_moment_mu_B": 0, "atoms": [{"atom": "Zr15", "bonds_angstrom": {"O73": 1.975, "O63": 2.045, "O102": 2.052, "O187": 2.089, "O55": 2.164, "O186": 2.372}, "iao_charge": 1.6, "iao_charge_in_the_clean_stack": 1.58}, {"atom": "Zr2", "bonds_angstrom": {"O97": 1.986, "O211": 2.06, "O120": 2.081, "O108": 2.142, "O89": 2.158, "O105": 2.216}, "iao_charge": 1.55, "iao_charge_in_the_clean_stack": 1.58}, {"atom": "Zr31", "bonds_angstrom": {"O105": 2.029, "O223": 2.061, "O187": 2.077, "O115": 2.09, "O89": 2.137, "O85": 2.317}, "iao_charge": 1.61, "iao_charge_in_the_clean_stack": 1.62}, {"atom": "Zr28", "bonds_angstrom": {"O75": 2.004, "O216": 2.028, "O115": 2.03, "O183": 2.066, "O92": 2.162, "O212": 2.218}, "iao_charge": 1.64, "iao_charge_in_the_clean_stack": 1.64}, {"atom": "O89", "bonds_angstrom": {"Zr26": 2.088, "Zr31": 2.137, "Zr2": 2.158}, "bond_angles_degrees": [100.4, 106.5, 134.9], "iao_charge": -0.8, "iao_charge_in_the_clean_stack": -0.8}, {"atom": "O203", "bonds_angstrom": {"Zr32": 1.957, "Zr39": 2.025}, "bond_angles_degrees": [130.1], "iao_charge": -0.77, "iao_charge_in_the_clean_stack": -0.81}], "distances_across_the_defect_angstrom": {"Zr2–Zr31": 3.3, "Zr15–Zr31": 3.77, "Zr15–Zr2": 4.25}, "new_bonds_angstrom": {"Zr15–O186": 2.37}, "broken_bonds_angstrom": {"Zr28–O89": 3.17, "Zr31–O203": 2.9}, "largest_move_of_a_host_atom_angstrom": {"within 5 Å": 0.67, "beyond": 0.3}, "localised_orbitals": [{"eV": 3.94, "spin": "both", "filling": 0.0, "share_on_the_near_atoms": 0.84, "largest_shares": {"Zr15": 0.29, "Zr2": 0.15, "O187": 0.07, "O89": 0.05}}, {"eV": 5.17, "spin": "both", "filling": 0.0, "share_on_the_near_atoms": 0.38, "largest_shares": {"Zr15": 0.13, "Zr2": 0.05, "Zr22": 0.05, "Zr31": 0.04}}], "included_correction_for_periodic_images_eV": 0.04, "near_atoms_angstrom": {"O187": [1.05, -0.08, -1.77], "Zr15": [1.4, -1.59, -0.37], "Zr2": [-1.54, 1.09, 1.14], "O186": [2.17, 0.46, 0.54], "Zr31": [-0.63, 1.12, -2.03], "O89": [-2.26, 0.49, -0.8], "O105": [-0.77, 2.41, -0.47], "O120": [-0.17, 0.57, 2.62], "O108": [-2.26, -0.85, 1.69], "O115": [-1.18, -0.76, -2.74], "O55": [0.21, -3.12, 0.59], "Zr38": [1.82, 1.14, 2.47], "O73": [2.37, -2.02, 1.3], "Zr32": [3.03, 0.98, -1.25], "O203": [1.85, 2.52, -1.49], "O102": [0.89, -2.71, -2.01], "O101": [1.38, 2.89, 1.47], "O63": [3.27, -1.24, -1.1], "O97": [-1.33, 2.92, 1.89], "O92": [-2.37, -2.95, -1.05], "O211": [-3.57, 1.33, 1.34], "O85": [0.42, 0.79, -4.07], "Zr39": [1.44, 4.05, -0.22], "O223": [-1.5, 2.28, -3.49], "Zr28": [-2.89, -1.85, -2.84], "Zr26": [-4.32, 0.83, -0.8], "O183": [-4.49, -0.87, -1.98], "O216": [-1.8, -3.42, -3.51], "O75": [-3.18, -1.09, -4.67], "O212": [-4.54, -3.32, -2.61]}}, "change of HSE06's formation energy in a cell of twice the area, eV": 0.01}, {"charge": "+1", "formation_energy_eV": {"HSE06": 2.49, "HISS": 2.28, "r²SCAN": 3.4}, "in_HSE06": {"net_spin_moment_mu_B": 1, "atoms": [{"atom": "Zr15", "bonds_angstrom": {"O73": 1.972, "O102": 2.042, "O187": 2.109, "O55": 2.174, "O63": 2.202, "O186": 2.617}, "iao_charge": 1.4, "iao_charge_in_the_clean_stack": 1.58}, {"atom": "Zr2", "bonds_angstrom": {"O97": 2.026, "O120": 2.099, "O211": 2.124, "O108": 2.127, "O89": 2.18, "O105": 2.249}, "iao_charge": 1.44, "iao_charge_in_the_clean_stack": 1.58}, {"atom": "Zr31", "bonds_angstrom": {"O105": 2.043, "O187": 2.102, "O223": 2.111, "O115": 2.124, "O89": 2.214, "O85": 2.349, "O203": 2.475}, "iao_charge": 1.53, "iao_charge_in_the_clean_stack": 1.62}], "distances_across_the_defect_angstrom": {"Zr2–Zr31": 3.22, "Zr15–Zr31": 3.54, "Zr15–Zr2": 3.98}, "new_bonds_angstrom": {"Zr15–O186": 2.62}, "largest_move_of_a_host_atom_angstrom": {"within 5 Å": 0.39, "beyond": 0.12}, "hirshfeld_spins": {"Zr15": 0.35, "Zr2": 0.24, "Zr31": 0.15}, "hyperfine_couplings_MHz": [{"atom": "Zr15", "isotope": "Zr-91", "isotropic": -180.7, "principal_values": [-204.9, -171.0, -166.1]}, {"atom": "Zr2", "isotope": "Zr-91", "isotropic": -79.9, "principal_values": [-101.9, -70.0, -67.8]}, {"atom": "Zr31", "isotope": "Zr-91", "isotropic": -17.5, "principal_values": [-29.5, -13.5, -9.4]}, {"atom": "O89", "isotope": "O-17", "isotropic": -8.5, "principal_values": [-16.6, -4.7, -4.2]}], "localised_orbitals": [{"eV": 2.16, "spin": "up", "filling": 1.0, "share_on_the_near_atoms": 0.9, "largest_shares": {"Zr15": 0.31, "Zr2": 0.19, "Zr31": 0.1, "O89": 0.06}}, {"eV": 4.13, "spin": "down", "filling": 0.0, "share_on_the_near_atoms": 0.85, "largest_shares": {"Zr15": 0.26, "Zr2": 0.19, "Zr31": 0.13, "O89": 0.05}}, {"eV": 5.13, "spin": "up", "filling": 0.0, "share_on_the_near_atoms": 0.47, "largest_shares": {"Zr15": 0.15, "Zr2": 0.09, "Zr31": 0.07, "Zr22": 0.04}}], "included_correction_for_periodic_images_eV": 0.01, "near_atoms_angstrom": {"Zr15": [1.21, -1.55, -0.35], "Zr2": [-1.47, 1.01, 1.09], "O187": [1.25, -0.12, -1.9], "Zr31": [-0.43, 1.15, -1.95], "O89": [-2.28, 0.56, -0.88], "O186": [2.42, 0.56, 0.61], "O105": [-0.81, 2.5, -0.46], "O120": [-0.15, 0.55, 2.66], "O108": [-2.27, -0.87, 1.67], "O115": [-1.06, -0.76, -2.65], "O73": [2.22, -1.93, 1.3], "O55": [0.14, -3.18, 0.62], "O203": [1.66, 2.39, -1.49], "Zr38": [1.85, 1.14, 2.48], "Zr32": [3.06, 0.94, -1.24], "O101": [1.33, 2.86, 1.46], "O102": [0.87, -2.72, -1.99], "O63": [3.28, -1.23, -1.03], "O97": [-1.33, 2.86, 1.91], "O211": [-3.56, 1.3, 1.3], "O85": [0.47, 0.79, -4.09], "O223": [-1.42, 2.28, -3.43]}}, "change of HSE06's formation energy in a cell of twice the area, eV": -0.01}, {"charge": "0", "formation_energy_eV": {"HSE06": 6.01, "HISS": 6.4, "r²SCAN": 6.19}, "in_HSE06": {"net_spin_moment_mu_B": 0, "atoms": [{"atom": "Zr15", "bonds_angstrom": {"O73": 1.979, "O102": 2.062, "O187": 2.112, "O55": 2.18, "O63": 2.307, "Zr2": 3.787}, "iao_charge": 1.26, "iao_charge_in_the_clean_stack": 1.58}, {"atom": "Zr2", "bonds_angstrom": {"O97": 2.073, "O120": 2.099, "O108": 2.112, "O89": 2.218, "O211": 2.219, "O105": 2.284, "Zr15": 3.787}, "iao_charge": 1.34, "iao_charge_in_the_clean_stack": 1.58}, {"atom": "Zr31", "bonds_angstrom": {"O105": 2.051, "O187": 2.098, "O115": 2.144, "O223": 2.196, "O89": 2.214, "O203": 2.405, "O85": 2.415}, "iao_charge": 1.41, "iao_charge_in_the_clean_stack": 1.62}], "distances_across_the_defect_angstrom": {"Zr2–Zr31": 3.11, "Zr15–Zr31": 3.38, "Zr15–Zr2": 3.79}, "largest_move_of_a_host_atom_angstrom": {"within 5 Å": 0.17, "beyond": 0.08}, "localised_orbitals": [{"eV": 2.92, "spin": "both", "filling": 1.0, "share_on_the_near_atoms": 0.9, "largest_shares": {"Zr15": 0.29, "Zr2": 0.23, "Zr31": 0.15}}], "included_correction_for_periodic_images_eV": 0.0, "near_atoms_angstrom": {"Zr15": [1.08, -1.54, -0.35], "Zr2": [-1.39, 0.96, 1.06], "Zr31": [-0.38, 1.11, -1.87], "O187": [1.3, -0.15, -1.93], "O89": [-2.31, 0.59, -0.92], "O105": [-0.83, 2.54, -0.48], "O120": [-0.13, 0.55, 2.69], "O186": [2.7, 0.62, 0.68], "O108": [-2.27, -0.86, 1.68], "O115": [-1.05, -0.78, -2.65], "O73": [2.11, -1.85, 1.32], "O203": [1.65, 2.34, -1.46], "O55": [0.1, -3.21, 0.64], "Zr38": [1.89, 1.13, 2.46], "Zr32": [3.09, 0.91, -1.23], "O101": [1.33, 2.84, 1.45], "O102": [0.8, -2.75, -1.99], "O63": [3.27, -1.23, -1.03], "O97": [-1.31, 2.84, 1.92], "O211": [-3.57, 1.31, 1.27], "O85": [0.48, 0.77, -4.1], "O223": [-1.43, 2.27, -3.4]}}, "change of HSE06's formation energy in a cell of twice the area, eV": -0.01, "higher_forms_without_the_electronic_search": {"r²SCAN": [{"eV_higher": 0.39, "net_spin_moment_mu_B": 0, "new_bonds_angstrom": {"Zr15–O92": 2.79, "Zr15–O108": 2.23, "Zr15–O115": 2.47, "Zr35–O55": 2.74, "Zr37–O186": 2.41}, "broken_bonds_angstrom": {"Zr7–O108": 3.12, "Zr15–O63": 3.53, "Zr28–O89": 3.24, "Zr37–O184": 3.44}}]}}, {"charge": "−1", "formation_energy_eV": {"HSE06": 10.78, "HISS": 11.84}, "in_HSE06": {"net_spin_moment_mu_B": 1, "atoms": [{"atom": "Zr15", "bonds_angstrom": {"O73": 1.978, "O102": 2.07, "O187": 2.118, "O55": 2.164, "O63": 2.341, "Zr2": 3.8}, "iao_charge": 1.24, "iao_charge_in_the_clean_stack": 1.58}, {"atom": "Zr2", "bonds_angstrom": {"O97": 2.1, "O108": 2.162, "O89": 2.173, "O120": 2.199, "O211": 2.276, "O105": 2.37, "Zr15": 3.8}, "iao_charge": 1.14, "iao_charge_in_the_clean_stack": 1.58}, {"atom": "Zr31", "bonds_angstrom": {"O105": 2.059, "O187": 2.091, "O115": 2.187, "O89": 2.199, "O223": 2.212, "O203": 2.384, "O85": 2.416}, "iao_charge": 1.37, "iao_charge_in_the_clean_stack": 1.62}, {"atom": "Zr28", "bonds_angstrom": {"O115": 2.017, "O75": 2.031, "O183": 2.038, "O216": 2.041, "O92": 2.129, "O212": 2.334}, "iao_charge": 1.63, "iao_charge_in_the_clean_stack": 1.64}, {"atom": "O89", "bonds_angstrom": {"Zr26": 2.0, "Zr2": 2.173, "Zr31": 2.199}, "bond_angles_degrees": [89.5, 108.5, 153.4], "iao_charge": -0.78, "iao_charge_in_the_clean_stack": -0.8}], "distances_across_the_defect_angstrom": {"Zr2–Zr31": 3.08, "Zr15–Zr31": 3.37, "Zr15–Zr2": 3.8}, "new_bonds_angstrom": {"Zr39–O105": 2.35}, "broken_bonds_angstrom": {"Zr28–O89": 3.09}, "largest_move_of_a_host_atom_angstrom": {"within 5 Å": 0.37, "beyond": 0.1}, "hirshfeld_spins": {"Zr2": 0.45, "Zr29": 0.24}, "hyperfine_couplings_MHz": [{"atom": "Zr2", "isotope": "Zr-91", "isotropic": 48.8, "principal_values": [22.0, 56.0, 68.4]}, {"atom": "Zr29", "isotope": "Zr-91", "isotropic": -3.4, "principal_values": [-26.5, 5.3, 11.0]}, {"atom": "O211", "isotope": "O-17", "isotropic": -11.6, "principal_values": [-19.0, -8.1, -7.7]}, {"atom": "O97", "isotope": "O-17", "isotropic": 0.8, "principal_values": [-6.4, 3.7, 5.2]}], "localised_orbitals": [{"eV": 3.13, "spin": "up", "filling": 1.0, "share_on_the_near_atoms": 0.91, "largest_shares": {"Zr15": 0.29, "Zr2": 0.21, "Zr31": 0.17, "O89": 0.04}}, {"eV": 3.21, "spin": "down", "filling": 1.0, "share_on_the_near_atoms": 0.91, "largest_shares": {"Zr15": 0.31, "Zr2": 0.19, "Zr31": 0.17}}, {"eV": 4.13, "spin": "up", "filling": 1.0, "share_on_the_near_atoms": 0.54, "largest_shares": {"Zr2": 0.37, "Zr29": 0.2, "O97": 0.06}}], "included_correction_for_periodic_images_eV": 0.0, "near_atoms_angstrom": {"Zr15": [1.05, -1.55, -0.35], "Zr2": [-1.41, 1.01, 1.01], "Zr31": [-0.33, 1.12, -1.87], "O187": [1.31, -0.17, -1.94], "O89": [-2.29, 0.7, -0.95], "O120": [-0.08, 0.57, 2.71], "O105": [-0.65, 2.64, -0.52], "O186": [2.73, 0.61, 0.69], "O115": [-1.06, -0.79, -2.65], "O108": [-2.29, -0.85, 1.68], "O73": [2.08, -1.83, 1.32], "O203": [1.7, 2.32, -1.51], "O55": [0.09, -3.22, 0.63], "Zr38": [1.9, 1.14, 2.46], "Zr32": [3.11, 0.89, -1.24], "O102": [0.8, -2.76, -2.01], "O101": [1.42, 2.88, 1.46], "O63": [3.27, -1.24, -1.05], "O97": [-1.19, 2.85, 1.99], "O92": [-2.38, -2.97, -1.0], "O211": [-3.65, 1.28, 1.29], "O85": [0.48, 0.76, -4.11], "Zr28": [-2.81, -1.78, -2.71], "O223": [-1.42, 2.27, -3.41], "Zr26": [-4.27, 0.89, -0.8], "O183": [-4.47, -0.88, -1.94], "O216": [-1.85, -3.39, -3.51], "O75": [-3.16, -1.04, -4.57], "O212": [-4.57, -3.31, -2.55]}}, "change of HSE06's formation energy in a cell of twice the area, eV": 0.01}], "to_add_to_HSE06's_formation_energies_eV": {"with O from amorphous ZrO₂ that is in equilibrium with the element Zr": -5.16}, "charges_tried_and_not_held": {"HSE06": {"−2": "an electron lay in the stack's own empty states, wholly or in part"}}, "agreement_of_the_functionals": {"formation_energies_of_one_sign": "3 of 4"}, "run_times": ["r²SCAN relaxation in our DFT code, 14 runs (224 to 225 atoms): 62 to 363 s each on 16 vCPUs (AMD EPYC, Intel Xeon).", "search of the defect's forms with the learned potential PET-MAD, 2 runs (224 atoms): 179 to 343 s each on 16 vCPUs (AMD EPYC).", "r²SCAN single point with a search for lower states in our DFT code (225 atoms): 164 s on 16 vCPUs (AMD EPYC).", "r²SCAN rough single points on the proposed forms in our DFT code, 3 runs (224 atoms): 44 to 117 s each on 16 vCPUs (AMD EPYC, Intel Xeon).", "relaxations with a learned potential, and not DFT, 6 runs (224 atoms): 5 to 16 s each on one shared H100.", "r²SCAN single point with a search for lower states in our DFT code, 3 runs (224 atoms): 13 to 21 s each on one H100.", "r²SCAN relaxation in our DFT code, 5 runs (224 atoms): 13 to 18 s each on one H100.", "HSE06 relaxation in our DFT code, 6 runs (224 to 225 atoms): 373 to 2,973 s each on 16 vCPUs (AMD EPYC, AMD EPYC 9755, Intel Xeon).", "HSE06 single point with a search for lower states in our DFT code, 10 runs (224 to 225 atoms): 636 to 1,600 s each on 32 vCPUs (AMD EPYC, Intel Xeon).", "HISS single point with a search for lower states in our DFT code, 5 runs (224 to 225 atoms): 663 to 1,259 s each on 32 vCPUs (AMD EPYC, Intel Xeon).", "TASK single point with a search for lower states in our DFT code, 5 runs (224 to 225 atoms): 143 to 938 s each on 16 vCPUs (AMD EPYC, Intel Xeon).", "HSE06 relaxation in our DFT code (450 atoms): 30 s on one H200.", "HSE06 relaxation in our DFT code, 4 runs (449 atoms): 50 to 145 s each on one H100."]}